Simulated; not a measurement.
{"formula": "ScZr2NiCu2Ga3", "space_group": "Amm2", "property": "plasma frequency and Fermi velocity", "method": {"name": "r²SCAN", "program": "The DFT code and BoltzTraP2 26.3.1", "known_error": "In our tests on 28 metals, its plasma frequencies missed the measured ones by 13% in the median and were mostly too high, most of all in the magnets Fe and FeSn, at 1.7 and 2.6 times the measured."}, "notes": ["BoltzTraP2 interpolated the bands from 591 irreducible k-points. The sums over the Fermi surface are at 300 K, without spin–orbit coupling. The plasma frequency is Drude's, unscreened. All electrons are taken to have one mean free path λ, which isn't calculated. Correlations that make electrons heavier are left out."], "structure": {"cell": {"a": 3.864, "b": 11.283, "c": 6.582}, "sites": [["Sc", "2a", 0, 0, 0], ["Zr", "4d", 0, 0.2042, 0.3872], ["Ni", "2a", 0, 0, 0.5941], ["Cu", "4e", 0.5, 0.1663, 0.0931], ["Ga", "2b", 0.5, 0, 0.3474], ["Ga", "4e", 0.5, 0.1234, 0.7168]], "relaxed_in": "r²SCAN", "starting_structure": "a calculated one from the Open Quantum Materials Database"}, "values": {"plasma_frequency_eV": 2.85, "rms_fermi_velocity_1e5_m_per_s": 2.7, "resistivity_times_mean_free_path_1e-16_ohm_m2": 18.0, "lowest_plasma_frequency_eV": 2.1, "highest_plasma_frequency_eV": 3.88, "resistivity_times_mean_free_path_along_best_axis_1e-16_ohm_m2": 10.0, "resistivity_times_mean_free_path_along_worst_axis_1e-16_ohm_m2": 32.0}, "ground_state": {"method": "r²SCAN", "program": "dft", "energy_above_hull_meV_per_atom": 23, "magnetic_order": "none"}, "notes_on_the_results": {"notes": ["The plasma frequency is 3.88 eV along a, 2.21 along c and 2.10 along b, with a root mean square of 2.85. On their own k-mesh, these sums have 0.68 states per eV and atom at the Fermi level.", "The resistivity times λ is 10.0 × 10⁻¹⁶ Ω m² along a, 28.2 along c and 32.0 along b, with a harmonic mean of 18.0."]}, "run_times": {"this_property": ["r²SCAN single point with band energies (9 atoms, 300 k-points, bands at 92 k-points): 35 s on 4 vCPUs (AMD EPYC).", "r²SCAN single point with band energies, 4 runs (9 atoms, 300 k-points): from 14 s (bands at 253 k-points) to 29 s (bands at 591 k-points) on 16 vCPUs (AMD EPYC), summing to 87 s.", "BoltzTraP2, band interpolation and Boltzmann transport, 3 runs (9 atoms, 6 bands): from 4 s (92 irreducible k-points) to 6 s (591 irreducible k-points) on 4 vCPUs (AMD EPYC), summing to 14 s.", "Together these used 26 vCPU-minutes."]}}